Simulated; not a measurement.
{"formula": "BaTiO3", "space_group": "P4mm", "property": "each d shell's own U and V, and the gap and moments with them", "method": {"name": "linear response for U and V, starting from the crystal as relaxed in r²SCAN", "program": "dft", "settings": {"element": "Ti"}, "run_in": "PBEsol+U+V", "as_run": ["The DFT code calculated U and V by linear response in PBEsol, without spin and with no atom moved, and repeated that until they were self-consistent."], "by_quantity": ["band gap: PBEsol with its own U and V"], "in_general": "U, the repulsion within a d shell, and V, that with the ligands' p shells, come from their occupations' response to shifted levels, self-consistently in PBEsol, on the ground state's structure and magnetic order. A U belongs to its functional and orbitals, here the 2+ ions'. Gaps missed measured ones by 0.7 eV on average. A 3d oxide's valence top can be falsely O p, as in LiCoO₂. The DFT code calculates the states, their responses and each U and V. Our own scripts take means, gaps and orbitals' shares from its outputs, and the middle of any V that it gives only as a range.", "caveats": ["U and V are calculated, but the orbitals on which they act were chosen here partly for giving gaps nearer to some measured ones, perhaps including this crystal's."]}, "notes": ["The DFT code calculated U and V by linear response in PBEsol, without spin and with no atom moved, and repeated that until they were self-consistent."], "values": {"mean_U_by_linear_response_in_eV": 6.03, "mean_V_to_the_ligands_by_linear_response_in_eV": 1.49, "band_gap_by_PBEsol+U+V_in_eV": 3.11, "largest_moment_of_an_atom_by_PBEsol+U+V_in_μB": 0, "d_share_of_the_valence-band_top_by_PBEsol+U+V_in_%": 0}, "structure": {"cell": {"a": 3.972, "c": 4.113}, "sites": [["Ba", "1a", 0, 0, 0], ["Ti", "1b", 0.5, 0.5, 0.4819], ["O", "1b", 0.5, 0.5, 0.0391], ["O", "2c", 0.5, 0, 0.5221]], "relaxed_in": "r²SCAN", "starting_structure": "a measured one from the Crystallography Open Database"}, "notes_on_the_results": {"notes": ["U: Ti 6.03 eV. V: Ti–O 1.59 eV at 1.82 Å and 1.44 eV at 1.99 Å. The Ti–O bonds of 2.29 Å take the V of those of 1.82 Å, here and in the mean, since they join the same two atoms of the cell.", "Raising the d levels of one Ti atom drives electrons out of its shell at 0.354 per eV with the potential held, and at 0.124 once the other electrons have responded. U is roughly the difference of those two rates' reciprocals.", "Occupations of the natural d orbitals, out of 1: Ti, 2.02 electrons, 0.27 × 2, 0.17 × 2, 0.14 of each spin.", "Band gap: U and V give 3.11 eV, the same U alone gives 2.67 eV, and plain PBEsol gives 1.79 eV.", "Within 0.3 eV of the k-mesh's band edges, the valence band is 99% O p, and the conduction band 97% Ti d. Here d is counted on the 2+ ions' orbitals."]}, "run_times": {"this_calculation": ["PBEsol+U+V self-consistent Hubbard parameters by DFPT with ground states and bands (5 atoms, 24 k-points, 8-point q-mesh): 55 s on 4 vCPUs (Intel Xeon)."]}}